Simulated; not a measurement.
{"series": "Loss of X from Al(CF3)X2 as a radical, in the gas", "what_changes": "the ligand X", "about": "These values are gathered from the members' own records, and the series may have further members that aren't given here. A pair of members is compared in the methods that have both. The methods disagree on it if two put it in opposite orders, each by more than any stated margin, and it's otherwise too close to tell if one is within that margin. Signs are counted likewise. A percentage is null where the mean size is within the margin. Agreement between methods doesn't show that they're right.", "quantities": [{"quantity": "the reaction's enthalpy at 298 K, in kJ/mol", "methods_and_checks": ["Single points, in Gaussian bases, on PBE0-D3(BJ) structures, with shared vibrational and spin–orbit terms. CCSD(T) is in a triple-zeta basis, with MP2's correction to quadruple zeta. A member may never have been made. The check that follows covers only the members that are marked as within it. On 36 measured main-group bond enthalpies (nearly all to H, halogens or alkyls, and none of them to Ga or In), ωB97M-V is off by a mean of 10 kJ/mol (3.1%), and passes the marks that were set beforehand."], "members": [{"member": "AlH2(CF3) (X = H)", "ωB97M-V": 358.4, "PBE0-D3(BJ)": 332.3, "r²SCAN-D4": 335.8, "ωB97M(2)": 355.1, "CCSD(T)": 354.9}, {"member": "AlMe2(CF3) (X = Me)", "ωB97M-V": 359.6, "PBE0-D3(BJ)": 336.0, "r²SCAN-D4": 323.3, "ωB97M(2)": 355.3, "CCSD(T)": 348.7}, {"member": "Al(CF3)Cl2 (X = Cl)", "ωB97M-V": 491.0, "PBE0-D3(BJ)": 472.0, "r²SCAN-D4": 477.1, "ωB97M(2)": 484.4, "CCSD(T)": 483.1}], "agreement": {"margin": 4.0, "all methods": {"on_each_member's_sign": {"agree": 3, "disagree": 0}, "on_each_pair's_order": {"agree": 2, "disagree": 0, "too_close_to_tell": 1}}, "PBE0-D3(BJ) against ωB97M-V": {"on_each_member's_sign": {"agree": 3, "disagree": 0}, "on_each_pair's_order": {"agree": 2, "disagree": 0, "too_close_to_tell": 1}, "mean_difference": -22.9, "mean_absolute_difference_as_percent_of_the_mean_size": 5.7, "mean_absolute_difference_in_changes_between_members_as_percent_of_their_mean_size": 5.4}, "r²SCAN-D4 against ωB97M-V": {"on_each_member's_sign": {"agree": 3, "disagree": 0}, "on_each_pair's_order": {"agree": 2, "disagree": 0, "too_close_to_tell": 1}, "mean_difference": -24.3, "mean_absolute_difference_as_percent_of_the_mean_size": 6.0, "mean_absolute_difference_in_changes_between_members_as_percent_of_their_mean_size": 16.9}, "ωB97M(2) against ωB97M-V": {"on_each_member's_sign": {"agree": 3, "disagree": 0}, "on_each_pair's_order": {"agree": 2, "disagree": 0, "too_close_to_tell": 1}, "mean_difference": -4.73, "mean_absolute_difference_as_percent_of_the_mean_size": 1.2, "mean_absolute_difference_in_changes_between_members_as_percent_of_their_mean_size": 2.5}, "CCSD(T) against ωB97M-V": {"on_each_member's_sign": {"agree": 3, "disagree": 0}, "on_each_pair's_order": {"agree": 2, "disagree": 0, "too_close_to_tell": 1}, "mean_difference": -7.43, "mean_absolute_difference_as_percent_of_the_mean_size": 1.8, "mean_absolute_difference_in_changes_between_members_as_percent_of_their_mean_size": 5.6}}}, {"quantity": "the length of the bond that breaks, in Å", "methods_and_checks": ["Relaxed in PBE0-D3(BJ), in the DFT code. On 33 measured gas-phase bond lengths, PBE0-D3(BJ) is off by a mean of 0.009 Å (0.5%), and passes the marks that were set beforehand."], "members": [{"member": "AlH2(CF3) (X = H)", "PBE0-D3(BJ)": 1.575}, {"member": "AlMe2(CF3) (X = Me)", "PBE0-D3(BJ)": 1.941}, {"member": "Al(CF3)Cl2 (X = Cl)", "PBE0-D3(BJ)": 2.067}]}]}